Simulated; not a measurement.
{"defect": "a vacancy of Se", "passivant": "F", "place": "1.6 Å into the monolayer WSe₂ from interface 1, monolayer WSe₂ under h-BN", "stack": "h-BN on monolayer WSe₂", "model": "The clean cell has 216 atoms and is 13.2 × 11.4 Å in the plane. It repeats 6 Å of monolayer WSe₂ and 10 Å of h-BN, with no vacuum. The periodic stack alternates unstrained monolayer WSe₂ with three layers of h-BN, which are turned to fit its cell and compressed by about 0.4%. No bond crosses the van der Waals gaps. Its atoms and its period were relaxed in r²SCAN+rVV10, from one relative shift of the layers.", "method": "Plane-wave PAW DFT in our DFT code, with waves that fade out about a cutoff of 510 eV and end at 561, the one k-point (¼, ¼, ¼) and 0.01 eV of Gaussian smearing. The meta-GGA r²SCAN and the screened hybrid HSE06 each relaxed all the atoms, at a fixed lattice. In this stack r²SCAN has rVV10 and HSE06 has D3(BJ), and the others have no dispersion. In the model that corrects for periodic images, the sheet has its bulk crystal's permittivities over one layer's spacing, and a further 0.6 Å of vacuum, with smoothed edges, parts it from the insulator on each side. That width was fitted to the far atoms' potentials in 58 charged states of such stacks with glasses, and in five with h-BN. The learned potential PET-MAD, which knows no charge, relaxed 48 starts of the bare defect and 42 with the passivant, and proposed their forms. Rough neutral single points, and then the relaxed states' orbitals, suggested which charges could be stable with the Fermi level between about -0.2 and 2.0 eV on HSE06's scale below. No charge past ±4 was tried, nor past ±2 in a cell that differs from the clean one only by an O atom or an added H. r²SCAN relaxed the likeliest forms, and any that were built by rule, with the charge +2, +1, 0, −1, −2, −3 or −4 when bare and +1, 0, −1, −2, −3 or −4 with the passivant. In each charge that the bare defect or the passivated one held, it also relaxed any new form among the lowest two that another learned potential found from those forms and 32 or more distortions. For the bare and the passivated defect that search had two rounds, whose starts and forms are counted together, repeats included. The second had more and other distortions, and handed up to twice as many forms to r²SCAN. HSE06 relaxed the lowest of them, and further starts. Each charge's lowest state was then solved again with a free spin and a search for lower electronic states. A charge counts only if it stays at the defect, and its periodic images are removed by this study's own solution of Komsa and Pasquarello's model for layered dielectrics. The single points are only of the charges that HSE06 holds. So small a cell can't show a shallow level. A layer's band edges are calculated apart, in the same functional on a k-mesh, and lined up by the potential at its inner atoms. They are the bulk material's, and lack a thin layer's confinement, though a monolayer's are those of the lone sheet. A crystal's have r²SCAN's shift from spin–orbit coupling, which nothing else has, and a glass's lie in the tails of its bands. No energy has vibrations or temperature.", "known_errors": "Against 10 measured activation energies of H₂'s reaction with dangling bonds and of the H's loss, with zero-point terms, HSE06 was 0.35 eV off on average (16% of their size). That missed our marks, but beat predicting no change between like cases. The others' mean misses were: HISS 0.36 eV (17%), r²SCAN 0.39 eV (18%). At the Si and Ge of a channel, its barriers counted from H₂ in the gas were on average 0.33 eV too low (21%), and its energies to free an H atom 0.48 eV too high (18%). Some of the measured barriers count from H₂ dissolved in the oxide, which could move that first error by 0.1 eV (6%) either way. Those are all in Si, SiGe, SiC or SiO₂, and no other material's, passivant's or step's energy was checked. r²SCAN's anharmonic X–H stretches were on average 2.6% from 12 measured ones, some of them on free surfaces. That failed our check, as it did no better between like cases than predicting no change. Against 10 measured levels of dangling bonds at Si and SiC under SiO₂, HSE06 was 0.58 eV off on average (28% of the gap). That failed our check, as it did no better between like cases than predicting no change. On Si its +1/0 levels were on average 0.31 eV too low (28%), and its 0/−1 levels 0.13 eV too high (12%). On SiC those of a C adatom over a second-layer C, which may not be the measured centre, were 2.01 eV too high (62%). Against 46 measured levels of main-group defects in bulk crystals, placed in the middle of such stacks' channels, HSE06 gave a value for 43, and was 0.13 eV off on average (7% of the gap). That missed our marks, but beat predicting no change between like cases. Against 24 measured levels of transition metals placed likewise, HSE06 was 0.18 eV off on average (13% of the gap). That passed our check. Against 9 measured levels in insulators, which are less surely assigned, HSE06 gave a value for 7, and was 0.54 eV off on average (8% of the insulator's calculated gap), mostly too low. That missed our marks, but beat predicting no change between like cases. Against 36 measured valence offsets at insulators, HSE06 was 0.73 eV off on average (36% of their size), mostly too low. That missed our marks, but beat predicting no change between like cases. HSE06's isotropic hyperfine couplings were a median of 22% from 9 measured ones. That missed our marks, but beat predicting no change between like cases. A 4×4 k-mesh moved r²SCAN's formation energies of seven defects by up to 0.03 eV (about 1%) in a stack on Si that is 12 Å wide, and a Si vacancy's by 0.18 eV (about 5%) in one of 11 Å. The search for forms had one round unless the method says two, and it can miss a lower one, above all in a glass. After one round, a harder search put some charge over 0.1 eV lower in r²SCAN in 18 of 70 random defects, by 0.55 eV on average (19% of those formation energies) and up to 1.3. After two, a third round did so in 8 of 50 others, by 0.47 eV on average (23% of those formation energies) and up to 1.0. A state with fewer than two unpaired electrons had our DFT code's light search for lower electronic states, and its standard one lowered none of 180 such states. In 139 defects, VASP's r²SCAN levels on the same structures differed by 0.02 eV on average (0.8% of the first layer's HSE06 gap). In 73 cases drawn at random, a wider search from another seed found a passivated form over 0.1 eV lower in r²SCAN for 21, by up to 3.44 eV (74% of its binding energy). In 69 cases, VASP's r²SCAN binding energy on the same structures differed by 0.03 eV on average (0.5%).", "notes": ["The lone interstitial: In HSE06's charge −1 it brings the new bond B130–F217.", "At a level outside the gap of monolayer WSe₂, one of the two charges would in time give its carrier to those bands. It stays at the defect here, since this thin cell's gap is wider or its own atoms hold it.", "Bare: In HSE06's charge 0, −1 and −2 the whole sheet has slid along the film, as only so small a cell allows. That is in its energy.", "With the passivant: In charge −2 the atoms ended in different forms in HSE06 and r²SCAN, so part of their difference is one of structure.", "With the passivant: In HSE06's charge +1, 0, −1 and −2 the whole sheet has slid along the film, as only so small a cell allows. That is in its energy."], "conventions": "Edges, levels and orbitals count from each functional's own valence edge of monolayer WSe₂, where that layer comes nearest to the bare defect, though a lone interstitial inside that layer counts from the edge at its own place. A built-in field makes that edge vary with depth, which moves any energy that changes the charge. A binding energy is what it takes to remove the passivant, and a reaction energy is negative where passivation gives energy off. An energy at an edge or at mid-gap has the Fermi level there in monolayer WSe₂, and each defect in its lowest held charge. Atoms keep their numbers in the clean stack, added ones follow those, and z runs across the layers. Each near atom is at its periodic image nearest the defect, so a bond may cross the cell's edge. An IAO charge is an atom's charge in our DFT code's intrinsic atomic orbitals.", "band_edges_eV": {"HSE06": {"monolayer WSe₂": {"valence": 0.0, "conduction": 1.75}, "h-BN": {"valence": -1.53, "conduction": 4.0}}, "HISS": {"monolayer WSe₂": {"valence": 0.0, "conduction": 1.82}, "h-BN": {"valence": -1.84, "conduction": 4.41}}, "TASK": {"monolayer WSe₂": {"valence": 0.0, "conduction": 1.49}, "h-BN": {"valence": -1.32, "conduction": 4.56}}, "r²SCAN": {"monolayer WSe₂": {"valence": 0.0, "conduction": 1.41}, "h-BN": {"valence": -1.12, "conduction": 3.62}}, "G₀W₀ from HSE06, in the bulk crystal, on HSE06's scale, with no like correction to the defect's levels": {"known_error": "G₀W₀'s edges aren't shown to be better than the hybrids'. It has no vertex terms or vibrations, its gap of Si is 1.41 eV, or 26% over the 1.12 measured at room temperature, and a start from r²SCAN made seven crystals' gaps 6 to 15% narrower.", "h-BN": {"valence": -2.53, "conduction": 4.2}}}, "binding_energy_eV": {"against a free F atom": {"with both in charge 0": {"HSE06": 4.12, "HISS": 4.15, "r²SCAN": 4.36}, "with both in charge −1": {"HSE06": 3.8, "HISS": 3.58, "r²SCAN": 4.16}, "with both in charge −2": {"HSE06": 3.8, "HISS": 3.7, "r²SCAN": 4.18}, "at the valence edge": {"HSE06": 4.88, "HISS": 4.87, "r²SCAN": 5.04}, "at mid-gap": {"HSE06": 4.12, "HISS": 4.15, "r²SCAN": 4.36}, "at the conduction edge": {"HSE06": 3.8, "HISS": 3.58, "r²SCAN": 4.16}}, "against interstitial F, as found at one place 0.1 Å into the monolayer WSe₂": {"at the valence edge, where HSE06 gives that the charge −1": {"HSE06": 3.27, "r²SCAN": 2.97}, "at mid-gap, where HSE06 gives that the charge −1": {"HSE06": 1.64, "r²SCAN": 1.59}, "at the conduction edge, where HSE06 gives that the charge −1": {"HSE06": 0.45, "r²SCAN": 0.69}}}, "reaction_energy_at_mid-gap_eV": {"exchanging atoms with F₂ molecules": {"HSE06": -3.34, "HISS": -3.51, "r²SCAN": -3.5}, "from HF, giving off 1/2 H₂": {"HSE06": -0.44, "HISS": -0.47, "r²SCAN": -0.68}}, "effect on the gap of monolayer WSe₂": {"bare, it has a deep level in the gap; with the passivant, it has a deep level in the gap": ["HSE06", "HISS", "TASK", "r²SCAN"]}, "lowest_held_charges_as_the_Fermi_level_rises_through_that_gap": {"bare": {"HSE06": ["0", "−1"], "HISS": ["0", "−1"], "TASK": ["0", "−1"], "r²SCAN": ["0", "−1"]}, "passivated": {"HSE06": ["+1", "0", "−1"], "HISS": ["+1", "0", "−1"], "TASK": ["+1", "0"], "r²SCAN": ["+1", "0", "−1"]}}, "charge_transition_levels_eV": {"bare": {"0/−1": {"HSE06": 1.26, "HISS": 1.2, "TASK": 1.14, "r²SCAN": 1.11}, "−1/−2": {"HSE06": 2.0, "HISS": 2.12, "TASK": 1.95, "r²SCAN": 1.79}}, "passivated": {"+1/0": {"HSE06": 0.76, "HISS": 0.71, "TASK": 0.68, "r²SCAN": 0.68}, "0/−1": {"HSE06": 1.58, "HISS": 1.77, "TASK": 1.57, "r²SCAN": 1.3}, "−1/−2": {"HSE06": 2.0, "HISS": 2.0, "TASK": 1.86, "r²SCAN": 1.77}}}, "agreement_of_the_functionals": {"spread_of_the_binding_energy_at_mid-gap": "0.24 eV, or 6% of HSE06's binding energy", "all_give_the_reaction_with_the_elements_one_sign": true}, "bare_at_mid-gap_in_HSE06": [{"charge": "0", "net_spin_moment_mu_B": 0, "atoms": [{"atom": "W6", "bonds_angstrom": {"Se8": 2.486, "Se28": 2.512, "Se3": 2.513, "Se27": 2.524, "Se2": 2.524, "W20": 3.082, "W17": 3.086}, "iao_charge": 0.3, "iao_charge_in_the_clean_stack": 0.32}, {"atom": "W17", "bonds_angstrom": {"Se8": 2.487, "Se40": 2.514, "Se19": 2.514, "Se18": 2.524, "Se39": 2.525, "W6": 3.086, "W20": 3.088}, "iao_charge": 0.3, "iao_charge_in_the_clean_stack": 0.32}, {"atom": "W20", "bonds_angstrom": {"Se8": 2.487, "Se11": 2.513, "Se22": 2.514, "Se21": 2.523, "Se10": 2.524, "W6": 3.082, "W17": 3.088}, "iao_charge": 0.3, "iao_charge_in_the_clean_stack": 0.32}], "distances_across_the_defect_angstrom": {"W6–W20": 3.08, "W6–W17": 3.09, "W17–W20": 3.09}, "largest_move_of_a_host_atom_angstrom": {"within 5 Å": 1.06, "beyond": 1.0}, "localised_orbitals": [{"eV": 1.45, "spin": "both", "filling": 0.0, "share_on_the_near_atoms": 0.66, "largest_shares": {"W17": 0.23, "W20": 0.19, "W6": 0.13}}, {"eV": 1.5, "spin": "both", "filling": 0.0, "share_on_the_near_atoms": 0.67, "largest_shares": {"W6": 0.23, "W20": 0.18, "W17": 0.14}}], "included_correction_for_periodic_images_eV": 0.0}], "passivated_in_HSE06": [{"charge": "+1", "net_spin_moment_mu_B": 0, "atoms": [{"atom": "F217", "bonds_angstrom": {"W6": 2.225, "W20": 2.227, "W17": 2.227}, "bond_angles_degrees": [93.8, 93.8, 93.8], "iao_charge": -0.48}], "new_bonds_angstrom": {"W6–F217": 2.22, "W17–F217": 2.23, "W20–F217": 2.23}, "largest_move_of_a_host_atom_angstrom": {"within 5 Å": 1.7, "beyond": 1.67}, "localised_orbitals": [{"eV": 1.23, "spin": "both", "filling": 0.0, "share_on_the_near_atoms": 0.61, "largest_shares": {"W17": 0.16, "W20": 0.15, "W6": 0.12, "F217": 0.05}}], "included_correction_for_periodic_images_eV": 0.13}, {"charge": "0", "net_spin_moment_mu_B": 1, "atoms": [{"atom": "F217", "bonds_angstrom": {"W17": 2.143, "W6": 2.144}, "bond_angles_degrees": [96.9], "iao_charge": -0.51}, {"atom": "W20", "bonds_angstrom": {"Se11": 2.483, "Se22": 2.486, "Se8": 2.493, "Se10": 2.513, "Se21": 2.514}, "iao_charge": 0.36, "iao_charge_in_the_clean_stack": 0.32}], "new_bonds_angstrom": {"W6–F217": 2.14, "W17–F217": 2.14}, "largest_move_of_a_host_atom_angstrom": {"within 5 Å": 0.88, "beyond": 0.85}, "hirshfeld_spins": {"W20": 0.77}, "hyperfine_couplings_MHz": [{"atom": "F217", "isotope": "F-19", "isotropic": 476.4, "principal_values": [391.1, 393.4, 644.6]}, {"atom": "W20", "isotope": "W-183", "isotropic": 12.4, "principal_values": [-25.4, 6.0, 56.7]}, {"atom": "W9", "isotope": "W-183", "isotropic": 1.6, "principal_values": [-1.5, 1.3, 4.9]}, {"atom": "W32", "isotope": "W-183", "isotropic": 1.1, "principal_values": [-1.9, 0.8, 4.4]}], "localised_orbitals": [{"eV": 0.17, "spin": "up", "filling": 1.0, "share_on_the_near_atoms": 0.73, "largest_shares": {"W20": 0.44, "F217": 0.08}}], "included_correction_for_periodic_images_eV": 0.0, "near_atoms_angstrom": {"F217": [0.0, 0.0, 0.0], "W17": [1.6, -0.59, -1.3], "W6": [-1.61, -0.58, -1.3], "W20": [-0.01, 2.39, -1.45], "Se8": [0.0, 0.41, -2.96], "Se39": [1.63, -2.48, 0.35], "Se27": [-1.64, -2.47, 0.35], "Se18": [3.23, 0.38, 0.35], "Se2": [-3.24, 0.39, 0.35], "Se21": [1.59, 3.21, 0.3], "Se10": [-1.61, 3.21, 0.31], "W38": [0.0, -3.41, -1.31], "N79": [-0.05, 0.72, 3.68], "B130": [0.89, -0.37, 3.7], "B52": [-1.47, 0.44, 3.69], "N125": [0.42, -1.73, 3.7], "Se40": [1.66, -2.46, -2.95], "Se22": [1.7, 3.29, -3.03], "Se11": [-1.71, 3.28, -3.03]}}, {"charge": "−1", "net_spin_moment_mu_B": 0, "atoms": [{"atom": "F217", "bonds_angstrom": {"W17": 2.17, "W6": 2.194}, "bond_angles_degrees": [88.0], "iao_charge": -0.55}], "new_bonds_angstrom": {"W6–F217": 2.19, "W17–F217": 2.17}, "largest_move_of_a_host_atom_angstrom": {"within 5 Å": 0.83, "beyond": 0.76}, "localised_orbitals": [{"eV": 1.13, "spin": "both", "filling": 1.0, "share_on_the_near_atoms": 0.66, "largest_shares": {"W20": 0.34, "F217": 0.08, "W6": 0.06, "W17": 0.05}}], "included_correction_for_periodic_images_eV": 0.08}, {"charge": "−2", "net_spin_moment_mu_B": 1, "atoms": [{"atom": "F217", "bonds_angstrom": {"W17": 2.189, "W6": 2.194}, "bond_angles_degrees": [76.5], "iao_charge": -0.57}, {"atom": "W20", "bonds_angstrom": {"Se8": 2.485, "Se22": 2.49, "Se11": 2.49, "Se21": 2.533, "Se10": 2.534, "W6": 3.059, "W17": 3.062}, "iao_charge": 0.27, "iao_charge_in_the_clean_stack": 0.32}], "new_bonds_angstrom": {"W6–F217": 2.19, "W17–F217": 2.19}, "largest_move_of_a_host_atom_angstrom": {"within 5 Å": 1.61, "beyond": 1.47}, "hirshfeld_spins": {"W20": 0.46, "W17": 0.12, "W29": 0.11, "W1": 0.1}, "hyperfine_couplings_MHz": [{"atom": "F217", "isotope": "F-19", "isotropic": -0.9, "principal_values": [-36.4, -24.0, 57.7]}, {"atom": "W20", "isotope": "W-183", "isotropic": 17.6, "principal_values": [-10.7, 23.6, 39.7]}, {"atom": "W17", "isotope": "W-183", "isotropic": -26.9, "principal_values": [-38.5, -23.1, -19.2]}, {"atom": "W6", "isotope": "W-183", "isotropic": -24.4, "principal_values": [-34.1, -21.0, -18.2]}], "localised_orbitals": [{"eV": 1.05, "spin": "up", "filling": 1.0, "share_on_the_near_atoms": 0.48, "largest_shares": {"W20": 0.26, "W1": 0.06, "W26": 0.06, "F217": 0.05}}, {"eV": 1.46, "spin": "down", "filling": 1.0, "share_on_the_near_atoms": 0.45, "largest_shares": {"W20": 0.13, "W26": 0.08, "W45": 0.07, "W6": 0.07}}, {"eV": 1.9, "spin": "up", "filling": 1.0, "share_on_the_near_atoms": 0.51, "largest_shares": {"W20": 0.12, "W17": 0.12, "W6": 0.11, "W1": 0.07}}, {"eV": 2.62, "spin": "down", "filling": 0.0, "share_on_the_near_atoms": 0.46, "largest_shares": {"W20": 0.14, "W17": 0.1, "W6": 0.08, "W38": 0.06}}], "included_correction_for_periodic_images_eV": 0.32}], "run_times": ["r²SCAN relaxation in our DFT code (216 atoms): 44 s on 16 vCPUs (AMD EPYC).", "search of the defect's forms with the learned potential PET-MAD, 6 runs (215 to 217 atoms): 131 to 415 s each on 16 vCPUs (AMD EPYC, Intel Xeon).", "r²SCAN single point with a search for lower states in our DFT code (216 atoms): 251 s on 16 vCPUs (AMD EPYC).", "r²SCAN rough single points on the proposed forms in our DFT code, 14 runs (215 to 217 atoms): 27 to 140 s each on 16 vCPUs (AMD EPYC 9755, Intel Xeon 6975P-C).", "r²SCAN relaxation in our DFT code, 92 runs (215 to 217 atoms): 11 to 44 s each on one H100.", "relaxations with a learned potential, and not DFT, 18 runs (215 to 217 atoms): 5 to 23 s each on one shared H100.", "r²SCAN single point with a search for lower states in our DFT code, 9 runs (215 to 217 atoms): 13 to 23 s each on one H100.", "HSE06 relaxation in our DFT code (216 atoms): 590 s on 16 vCPUs (AMD EPYC).", "HSE06 single point with a search for lower states in our DFT code (216 atoms): 38 s on one H200.", "HSE06 relaxation in our DFT code, 13 runs (215 to 217 atoms): 16 to 69 s each on one H100.", "HSE06 single point with a search for lower states in our DFT code, 10 runs (215 to 217 atoms): 35 to 67 s each on one H100.", "HISS single point with a search for lower states in our DFT code, 7 runs (215 to 216 atoms): 56 to 120 s each on one H100.", "HISS single point with a search for lower states in our DFT code (216 atoms): 53 s on one H200.", "TASK single point with a search for lower states in our DFT code, 7 runs (215 to 216 atoms): 14 to 26 s each on one H100.", "TASK single point with a search for lower states in our DFT code (216 atoms): 219 s on 16 vCPUs (AMD EPYC)."]}